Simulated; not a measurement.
{"formula": "Bi2HgNpO8", "space_group": "Cmmm", "property": "orbital make-up of the electronic states", "method": {"name": "r²SCAN, with Löwdin's projections of the states", "program": "our DFT code", "known_error": "In our tests on 61 crystals, our DFT code and VASP agreed within 0.05 eV on a centre and 1 point on a share nine times in ten, but another choice of orbitals often changes a share by 10 to 60% of itself, and typically moves a centre by 0.1 eV, or by 0.3 for an early metal's d and 0.7 for a metal's p."}, "notes": ["Our DFT code projects the states on free atoms' orbitals, made orthogonal by Löwdin's method, and our own script averages over energy, so counts and shares are approximate.", "A shell's centre is the mean energy of the middle 80% of its filled states, over all its element's atoms, and its marks are the means around their 10% and 90% points. Its count includes its share of the bonds, so a formally empty shell has one too.", "What a shell has below the lowest energy that is counted, as in the 2s bands of N, O and F, is left out, so its count can be short.", "Energies are from the Fermi level, and states are counted down to −12 eV, or −17 for Bi 6s and Hg 5d. A shell may have gaps between its marks, so its centre is a mean and needn't be a level. Weight in a distant band can pull a mark far out, and the centre too.", "In reality the 5f states of Np are much changed by spin–orbit coupling and by correlation, which are left out, so their figures are only a rough guide.", "Densities of states are of both spins, and are converged to about 5%, except beside narrow peaks and in dips. Those at the Fermi level are averaged over about 0.1 eV, so beside a steep edge they take in its tail.", "The rest of the states lies in shells that aren't named, such as most elements' outer s, or in no orbital, as between the atoms. Most metals' empty p shells aren't projected on, so their neighbours' counts and shares take in part of that weight.", "The d shell of Np is wide enough to take in part of the neighbours' states, so its weight in the filled states and at the Fermi level can be too high.", "These states are calculated without spin–orbit coupling, which would split Bi 6p and Hg 5d."], "structure": {"cell": {"a": 6.906, "b": 7.209, "c": 7.365}, "sites": [["Bi", "4k", 0, 0, 0.2483], ["Hg", "2b", 0.5, 0, 0], ["Np", "2c", 0.5, 0, 0.5], ["O", "4g", 0.1993, 0, 0], ["O", "4h", 0.1979, 0, 0.5], ["O", "8n", 0, 0.3132, 0.3027]], "relaxed_in": "r²SCAN", "starting_structure": "a calculated one from the Alexandria database"}, "values": {"filled_shells": {"Bi 6s": {"electrons_per_atom": 1.7, "centre_eV": -8.74, "lower_mark_eV": -11.1, "upper_mark_eV": -1.2}, "Bi 6p": {"electrons_per_atom": 1.1, "centre_eV": -4.53, "lower_mark_eV": -6.1, "upper_mark_eV": -2.5}, "Hg 5d": {"electrons_per_atom": 9.8, "centre_eV": -5.72, "lower_mark_eV": -6.6, "upper_mark_eV": -3.2}, "Np 6d": {"electrons_per_atom": 1.7, "centre_eV": -4.38, "lower_mark_eV": -6.0, "upper_mark_eV": -2.6}, "Np 5f": {"electrons_per_atom": 3.5, "centre_eV": -2.86, "lower_mark_eV": -4.6, "upper_mark_eV": -1.0}, "O 2p": {"electrons_per_atom": 4.7, "centre_eV": -3.12, "lower_mark_eV": -5.7, "upper_mark_eV": -1.4}}, "states_at_the_fermi_level_per_eV_per_atom": 0.14, "mean_states_per_eV_per_atom_in_ranges_from_the_fermi_level": {"−1.5 to 0 eV": 0.37, "−0.3 to 0 eV": 0.16, "0 to 0.3 eV": 0.17, "0 to 1.5 eV": 0.49}, "shares_at_the_fermi_level_percent": {"O 2p": 57, "Bi 6s": 18, "Np 5f": 17, "Bi 6p": 1, "Hg 5d": 1, "Np 6d": 1, "the rest": 5}, "states_at_the_fermi_level_per_eV_per_atom_of_its_element": {"Bi 6s": 0.16, "Bi 6p": 0.012, "Hg 5d": 0.022, "Np 6d": 0.018, "Np 5f": 0.29, "O 2p": 0.12}}, "ground_state": {"method": "r²SCAN", "program": "our DFT code", "energy_above_hull_meV_per_atom": 114, "magnetic_order": "none"}, "notes_on_the_results": {"notes": ["Within 1.5 eV of the Fermi level the density of states, per eV and atom and averaged over about 0.1 eV, is highest (1.13) at −1.30 eV. It stays above half of that from −2.33 to −1.12 eV, which reaches beyond those 1.5 eV. Within 1.5 eV of the Fermi level it is lowest (0.005) at +0.75 eV."]}, "run_times": {"this_property": ["Our DFT code, r²SCAN single point with density of states (12 atoms, 245 k-points, 1,521-point k-mesh for the density of states): 28 s on 16 vCPUs (Intel Xeon)."]}}